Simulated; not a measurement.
{"formula": "Sc2Ag2In", "space_group": "P4/mbm", "property": "orbital make-up of the electronic states", "method": {"name": "r²SCAN, with Löwdin's projections of the states", "program": "our DFT code", "known_error": "In our tests on 61 crystals, our DFT code and VASP agreed within 0.05 eV on a centre and 1 point on a share nine times in ten, but another choice of orbitals often changes a share by 10 to 60% of itself, and typically moves a centre by 0.1 eV, or by 0.3 for an early metal's d and 0.7 for a metal's p."}, "notes": ["Our DFT code projects the states on free atoms' orbitals, made orthogonal by Löwdin's method, and our own script averages over energy, so counts and shares are approximate.", "A shell's centre is the mean energy of the middle 80% of its filled states, over all its element's atoms, and its marks are the means around their 10% and 90% points. Its count includes its share of the bonds, so a formally empty shell has one too.", "Energies are from the Fermi level, and states are counted down to −12 eV, or −17 for Sc 3d, In 5s and In 5p. A shell may have gaps between its marks, so its centre is a mean and needn't be a level. Weight in a distant band can pull a mark far out, and the centre too.", "Densities of states are of both spins, and are converged to about 5%, except beside narrow peaks and in dips. Those at the Fermi level are averaged over about 0.1 eV, so beside a steep edge they take in its tail.", "The rest of the states lies in shells that aren't named, such as most elements' outer s, or in no orbital, as between the atoms. Most metals' empty p shells aren't projected on, so their neighbours' counts and shares take in part of that weight.", "The d shell of Sc is wide enough to take in part of the neighbours' states, so its weight in the filled states and at the Fermi level can be too high.", "These states are calculated without spin–orbit coupling, which would split In 5p."], "structure": {"cell": {"a": 7.623, "c": 3.537}, "sites": [["Sc", "4g", 0.1674, 0.6674, 0], ["Ag", "4h", 0.3709, 0.8709, 0.5], ["In", "2b", 0, 0, 0.5]], "relaxed_in": "r²SCAN", "starting_structure": "a calculated one from the Alexandria database"}, "values": {"filled_shells": {"Sc 3d": {"electrons_per_atom": 1.8, "centre_eV": -1.76, "lower_mark_eV": -5.7, "upper_mark_eV": -0.2}, "Ag 4d": {"electrons_per_atom": 9.7, "centre_eV": -5.58, "lower_mark_eV": -6.2, "upper_mark_eV": -4.8}, "In 5s": {"electrons_per_atom": 1.3, "centre_eV": -5.71, "lower_mark_eV": -7.6, "upper_mark_eV": -2.4}, "In 5p": {"electrons_per_atom": 2.7, "centre_eV": -2.36, "lower_mark_eV": -5.7, "upper_mark_eV": -0.5}}, "states_at_the_fermi_level_per_eV_per_atom": 0.63, "mean_states_per_eV_per_atom_in_ranges_from_the_fermi_level": {"−1.5 to 0 eV": 0.57, "−0.3 to 0 eV": 0.78, "0 to 0.3 eV": 0.53, "0 to 1.5 eV": 0.68}, "shares_at_the_fermi_level_percent": {"Sc 3d": 64, "In 5p": 11, "Ag 4d": 3, "In 5s": 1, "the rest": 20}, "states_at_the_fermi_level_per_eV_per_atom_of_its_element": {"Sc 3d": 1.02, "Ag 4d": 0.049, "In 5s": 0.027, "In 5p": 0.36}}, "ground_state": {"method": "r²SCAN", "program": "our DFT code", "energy_above_hull_meV_per_atom": 49, "magnetic_order": "none"}, "notes_on_the_results": {"notes": ["Within 1.5 eV of the Fermi level the density of states, per eV and atom and averaged over about 0.1 eV, is highest (1.43) at the upper end of that range. Within 1.5 eV of the Fermi level it is lowest (0.37) at −1.10 eV."]}, "run_times": {"this_property": ["Our DFT code, r²SCAN single point with density of states (10 atoms, 250 k-points, 1,539-point k-mesh for the density of states): 21 s on 16 vCPUs (Intel Xeon)."]}}